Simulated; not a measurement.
{"formula": "Zr6MnS2", "space_group": "P-62m", "property": "altermagnetism and spin splitting", "method": {"name": "r²SCAN", "program": "dft", "known_error": "Its classing of a given order agreed with a second analysis for all 137 antiferromagnets in our tests, so it is as sure as the calculated order and structure."}, "notes": ["The remaining notes are on the crystal's structure and ground state.", "r²SCAN can give a metal moments that are too large, or that the real one lacks, and can choose the wrong order."], "values": {"is_altermagnet": false, "largest_spin_moment_within_a_sphere_μB": 2.39}, "structure": {"cell": {"a": 7.317, "c": 3.625}, "sites": [["Zr", "3f", 0.4208, 0, 0], ["Zr", "3g", 0.7475, 0, 0.5], ["Mn", "1a", 0, 0, 0], ["S", "2d", "1/3", "2/3", 0.5]], "relaxed_in": "r²SCAN", "starting_structure": "a calculated one from the Alexandria database"}, "ground_state": {"method": "r²SCAN", "program": "dft", "energy_above_hull_meV_per_atom": 117, "magnetic_order": "antiferromagnetic"}, "notes_on_the_results": {"notes": ["In the calculated order, spins are parallel out to 7.25 Å, and opposed in 2/3 of the Mn–Mn pairs at 7.32 Å and in 2/3 at 8.17 Å. The real crystal's pattern can be another.", "It isn't an altermagnet, since a translation takes one spin's atoms to the other's, which makes the two spins' bands the same at every k-point. None of the orders that were searched is one."]}}